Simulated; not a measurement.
{"formula": "PaNp2O6", "space_group": "Immm", "property": "magnetic ground state among collinear orders", "method": {"name": "r²SCAN+U (U = 1 eV on Np)", "program": "dft", "known_error": "Our tests don't give its error for the magnetic order of a compound of Np or Pu, and it can choose the wrong order, or give one to a crystal that really has none."}, "notes": ["The moments are spins alone, and a site's is that within a sphere whose radius is about 0.4 of its atom's shortest bond.", "The values with spin–orbit coupling rest on a further run, with no atom moved and the spins started along c. All the others leave it out. A small change in an actinide's spin doesn't show that the coupling matters little.", "Few compounds of Pa have been made, so a missing competing phase is likelier than usual.", "The moments on neptunium are the spins alone, without the orbital moment, which opposes the spin and is usually as large or larger. The real moments on neptunium, and their order, may be quite different, or they may vanish."], "caution": "Some of these results are doubtful; see the notes after them.", "values": {"magnetic_order": "antiferromagnetic", "kind_of_order_is_decided_in_this_method": false, "net_moment_μB_per_formula_unit": 0.0, "site_moments_μB": {"Np": [3.05, -3.05]}, "with_spin_orbit": {"sizes_of_spin_moments_μB": {"Np": 2.9}}, "without_it_on_the_same_k_points": {"sizes_of_spin_moments_μB": {"Np": 3.05}}, "list_of_orders": [{"order": "the ground state's order (spins opposed in none of the Np–Np pairs at 3.85 Å and 1/5 at 3.87 Å)", "energy_meV_per_magnetic_atom": -0.2}, {"order": "parallel spins", "energy_meV_per_magnetic_atom": 0}, {"order": "spins opposed in none of the Np–Np pairs at 3.85 Å and 3/5 at 3.87 Å", "energy_meV_per_magnetic_atom": 5.6}, {"order": "spins opposed in none of the Np–Np pairs at 3.85 Å and 2/5 at 3.87 Å", "energy_meV_per_magnetic_atom": 7.1}, {"order": "spins opposed in all of the Np–Np pairs at 3.85 Å and 3/5 at 3.87 Å", "energy_meV_per_magnetic_atom": 47}]}, "structure": {"cell": {"a": 3.848, "b": 5.475, "c": 11.605}, "sites": [["Pa", "2a", 0, 0, 0], ["Np", "4i", 0, 0, 0.3335], ["O", "4h", 0, 0.2635, 0.5], ["O", "8l", 0, 0.2443, 0.1602]], "relaxed_in": "r²SCAN+U (U = 1 eV on Np)", "starting_structure": "a calculated one from the Alexandria database"}, "ground_state": {"method": "r²SCAN+U", "program": "dft", "energy_above_hull_meV_per_atom": 6}, "notes_on_the_results": {"notes": ["By their coarse meshes of k-points, the list's energies can be several meV off.", "The magnetic order is undecided, since the lowest states are too close to rank with confidence. One of them has a net moment of 7.0 μB per formula unit, and the values are for another. Spins are parallel out to 3.85 Å, and opposed in 1/5 of the Np–Np pairs at 3.87 Å and in all at 5.45 Å. The spins form (001) layers 1.9 to 3.9 Å apart, two up and two down.", "This is the lowest state found from 11 collinear starts. The list's distances and energies, per Np, are from rougher runs with fewer k-points, on the structure relaxed from parallel spins. With the two compared states relaxed and with the full k-points, this state lies 0.3 meV per Np below parallel spins. The list leaves out further states, from +7.3 up.", "An order of the f orbitals shifts atoms by up to 0.01 Å, which is averaged out in the structure that is given.", "The electrons with a U may settle in several states, and this is the lowest that a search found in this cell. The orbitals with a U have less symmetry than the starting structure, and the atoms were free to follow.", "r²SCAN puts the filled 5f levels of protactinium too high and the empty ones too low, which can close a gap. Such salts are usually insulators, so the real crystal may well have a gap."]}}